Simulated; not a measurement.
{"formula": "PbGeSbO6", "space_group": "P-31c", "property": "band gap", "method": {"name": "HSE06, without phonons or spin–orbit coupling, but for the values that name the coupling", "program": "dft", "known_error": "In our tests HSE06 closed several narrow gaps, of up to 0.3 eV, and an optical one of 0.75 eV. A zero can also be false where the real crystal has a lower symmetry."}, "notes": ["The calculation keeps the crystal's symmetry, so it could miss a gap that needs orbitals or charges to order, or atoms to pair."], "caution": "The crystal's structure or ground state is in some doubt; see the notes after the results.", "structure": {"cell": {"a": 5.155, "c": 9.883}, "sites": [["Pb", "2b", 0, 0, 0], ["Ge", "2c", "1/3", "2/3", 0.25], ["Sb", "2d", "2/3", "1/3", 0.25], ["O", "12i", 0.0123, 0.3775, 0.143]], "relaxed_in": "r²SCAN", "starting_structure": "a calculated one from the Alexandria database"}, "values": {"band_gap_eV": 0.0, "band_gap_with_spin_orbit_eV": 0.0}, "ground_state": {"method": "r²SCAN", "program": "dft", "energy_above_hull_meV_per_atom": 54, "band_gap_eV": 0.0, "band_gap_with_spin_orbit_eV": 0.0, "magnetic_order": "none"}, "notes_on_the_results": {"notes": ["When HSE06 is made self-consistent with spin–orbit coupling, any gap is still under 0.05 eV.", "The remaining notes are on the crystal's structure and ground state.", "By the formula's charges, its Sb has a partly filled s shell, so in the real crystal those ions may split into two valences and open a gap. In our tests BaBiO₃, SrBiO₃ and BiO₂ were metals with one Bi site, but had gaps in lower forms with two."]}, "run_times": {"this_property": ["HSE06 single point with band energies (18 atoms, 75 k-points, bands at 10 k-points): 54 s on 16 vCPUs (Intel Xeon).", "HSE06+SOC single point with band energies (18 atoms, 75 k-points, bands at 3 k-points): 4.7 min on 32 vCPUs (Intel Xeon).", "Together these used 2.7 vCPU-hours."]}}